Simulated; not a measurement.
{"property": "capture of carriers at a defect's level", "host": "rutile GeO₂", "formula": "GeO2", "space_group": "P4_2/mnm", "defect": "Au on a site of Ge", "symbol": "Au_Ge", "level": "(0/-1)", "series": ["Capture at the levels of Au_Ge in rutile GeO₂", "Capture at the (0/-1) level of Au_Ge in rutile GeO₂, alone and with a neighbouring defect", "Capture at the (0/-1) level of defects on a site of Ge in rutile GeO₂", "Capture at the (0/-1) level of Au on a cation's site, in several hosts"], "method": "Every value is calculated by DFT, and not measured, in our plane-wave PAW DFT code. Each is under its method's name: the screened hybrid HSE06; DD-r²SCAN, which is r²SCAN with a share of 1/ε∞ = 0.249 of unscreened exact exchange; the middle-range hybrid HISS; or plain r²SCAN, whose gap is too narrow. The cell has 144 sites, on r²SCAN's lattice, with one mean-value k-point and smooth cutoffs centred on 510 eV (HSE06 and HISS) and 540 eV (DD-r²SCAN and r²SCAN). Each charge's start came from a search of many sites, shapes and spins in r²SCAN and HSE06. HSE06 relaxed those starts. To find two states that a downhill path joins, one charge's structure is then given the other charge and relaxed. Each method relaxed both states at those spins, and followed each along the line through the minima, with closed shells kept unpolarised. Lower electronic states were searched for at both minima's structures, and not at the other points. The points take a looser SCF tolerance than the default, which moved a test's energy by under 0.2 meV. Where the carrier leaves its orbital on the defect, the difference of the two curves is extended as a straight line. Levels have Kumagai and Oba's correction (Phys. Rev. B 89, 195205), and count from that method's own band edges. The ions beyond the cell are added, as a second vibration that a point charge displaces, to the relaxation energies, Huang–Rhys factors, light, barriers and cross-sections. Cross-sections follow Alkauskas, Yan and Van de Walle (Phys. Rev. B 90, 075202), on each method's anharmonic curves. All take HSE06's electron–phonon coupling with the bands within 26 meV of the edge, uncorrected for the cell's charge, and a point charge's Sommerfeld factor at HSE06's harmonic mean mass. That analysis is by our own code. There is no spin–orbit coupling, dispersion term, vibrational entropy or narrowing of the gap by vibrations.", "lab_check": {"result": "This kind missed most of the marks that were set before it was compared with measurements. Only its levels passed. The figures are HSE06's, mostly for Si, Ge and GaN, and no gate oxide or silicon nitride was checked.", "levels": "Passed in HSE06 and DD-r²SCAN, and missed in the other two. 55 of 57 were found, and missed by 0.13 eV on average (10% of the gap), and by up to 0.67. DD-r²SCAN's missed by 0.13, HISS's by 0.18 and r²SCAN's by 0.28. Differences within a host missed by 0.14 eV, which is 90% of their mean size, though those over 0.2 eV had the right sign in 93% of pairs. The only three in oxides (Ga₂O₃ and ZnO) were all about 0.4 eV too shallow (34 to 71% of their depth). HSE06's gaps of GaN and AlN are 8% too narrow, and the other hybrids' 5 to 16% too wide. Oxides' gaps may be further off.", "relaxation_energies": "Missed. 20 were too large by 0.17 eV on average (53% of the measured mean), as an offset and not a factor, and the other hybrids' were larger still. In GaN about 0.07 eV of that comes from how the measured ones are defined. Changes within a host were good to 28%, and those over 0.1 eV had the right sign in 96% of pairs. Ten phonon energies were 37% too low, largely as they leave out the ions beyond the cell.", "light": "Missed. All 16 energies were too low, by 0.45 eV on average (17%; DD-r²SCAN's missed by 12% and HISS's by 11%) and by up to 1.3 in ZnO, though changes over 0.2 eV within a host all had the right sign. Ten widths in GaN were within 11% on average, but their order was unreliable.", "cross_sections": "Missed badly. 30 of 44 got a value. The 16 that release under three times their relaxation energy were off by a median factor of 10, and by up to 10⁵. The other 14 were off by a median factor of about 6,000, and by up to 10¹⁰ or more, nearly all too low, as were all 7 at attractive centres.", "barriers": "Missed. The cross-sections' own had a value for only 11, which missed by 0.02 eV on average, or as much as their size. Of the 16 classical barriers on the curves, 8 were under 0.1 eV, and the rest were 0.12 to 2.3 eV. So a high barrier or a small cross-section here doesn't show that the real capture is slow."}, "known_error": "A random sample, of 69 levels of 25 defects, was repeated in HSE06 in a cell about twice as large, at one k-point. In gaps over 2 eV the levels moved by 0.3% of the gap on average, the relaxation energies by 1.5% of their mean and the barriers by 5% of theirs. In narrower gaps those were 1.3%, 7% and 27%, the last mostly in a few cases. Cross-sections typically moved under twofold, but at worst by over 10⁵ (in Ge). By the later, fuller set of those repeats, about one in nine distances between the minima, and one in seven Huang–Rhys factors, moved by 10% or more. Searching 26 crossings in all coordinates changed their barriers by about 20% of their mean, and lowered 5 by over 0.1 eV. In a small cell, VASP's HSE06 repeated 172 sums of the two relaxation energies to 0.3% of their mean in the wider gaps, and to 0.5% in the narrower. In one more it ended in another electronic state, and was 55% higher. A barrier that rests on an extended curve is rough. Searching 47 defects again, with three times the random moves, found a state that was over 0.1 eV lower at 5 of their 154 stable charges (3%), all in oxides.", "definitions": "Q is the mass-weighted distance along the straight line from the higher charge's minimum (x = 0) to the lower's (x = 1). A charge's relaxation energy is its energy at the other's structure above its own minimum. Its phonon energy is from the cell's curvature along Q about that minimum, and its Huang–Rhys factor counts the phonons in its relaxation. A barrier on the curves is the least classical energy at which the two states meet, with the carrier at its band's edge. Tunnelling or a crossing off the line can make a real activation energy far lower, and a repulsive centre's field adds to it. Marcus's is (released − λ)²/4λ, for the mean relaxation energy λ, where the two are within twofold. A capture is inverted if it releases more than the final charge's relaxation energy. Light's energies are vertical ones, between the level and that band's edge. They're given where they lie in the gap and both charges keep the carrier on the defect, and don't show that it glows. A width is at half height, for a Gaussian. It takes one vibration along the line for all those in the cell, and so is narrower than they would give wherever soft and stiff ones both take part. A cross-section is for direct capture by many phonons alone, into one final structure, and is the coefficient over √(3kT/m), with the density-of-states mass. It leaves out capture through excited or hydrogen-like states, other vibrations, Auger capture and light, so a real one can be far larger. The carrier is taken to be in its band, though many oxides trap holes by themselves. A host's atom between the sites, with an empty site beside it, has sometimes just swung aside by about 1 Å, with its bonds whole. A small v is a vacancy.", "band_gap_eV": {"HSE06": 3.77, "DD-r²SCAN": 5.0, "HISS": 5.04, "r²SCAN": 2.5}, "level_above_valence_band_eV": {"HSE06": 2.67, "DD-r²SCAN": 3.06, "HISS": 3.14, "r²SCAN": 1.91}, "distance_between_the_minima_u½Å": {"HSE06": 1.26, "DD-r²SCAN": 1.28, "HISS": 1.3, "r²SCAN": 1.21}, "longest_move_of_an_atom_Å": {"HSE06": 0.11, "DD-r²SCAN": 0.11, "HISS": 0.12, "r²SCAN": 0.11}, "part_of_each_relaxation_energy_from_ions_beyond_the_cell_eV": 0.32, "states": [{"charge": 0, "net_spin_μB": 1, "structure_in_HSE06": "One Au lies on a 6-fold site of Ge, with 6 O at 1.97 to 2.08 Å.", "relaxation_energy_eV": {"HSE06": 1.13, "DD-r²SCAN": 1.17, "HISS": 1.25, "r²SCAN": 0.99}, "phonon_energy_meV": {"HSE06": 69, "DD-r²SCAN": 70, "HISS": 72, "r²SCAN": 66}, "Huang_Rhys_factor": {"HSE06": 15.0, "DD-r²SCAN": 16.0, "HISS": 16.0, "r²SCAN": 14.0}}, {"charge": -1, "net_spin_μB": 2, "structure_in_HSE06": "One Au lies on a 6-fold site of Ge, with 6 O at 2.07 to 2.08 Å.", "relaxation_energy_eV": {"HSE06": 1.22, "DD-r²SCAN": 1.27, "HISS": 1.35, "r²SCAN": 1.09}, "phonon_energy_meV": {"HSE06": 66, "DD-r²SCAN": 67, "HISS": 68, "r²SCAN": 64}, "Huang_Rhys_factor": {"HSE06": 17.0, "DD-r²SCAN": 18.0, "HISS": 19.0, "r²SCAN": 16.0}}], "electron_capture": {"reaction": "Au_Ge(0) + e⁻ → Au_Ge(-1)", "centre": "neutral", "energy_released_eV": {"HSE06": 1.1, "DD-r²SCAN": 1.94, "HISS": 1.9, "r²SCAN": 0.59}, "barrier_on_the_curves_eV": {"HSE06": 0.0, "DD-r²SCAN": 0.08, "HISS": 0.05, "r²SCAN": 0.05}, "Marcus's_barrier_eV": {"HSE06": 0.0, "DD-r²SCAN": 0.1, "HISS": 0.07, "r²SCAN": 0.05}, "emitted_light_eV": {"DD-r²SCAN": 0.66, "HISS": 0.55}, "absorbed_light_that_frees_the_carrier_eV": {"HSE06": 2.23, "DD-r²SCAN": 3.11, "HISS": 3.14, "r²SCAN": 1.58}, "doubts_on_the_cross_section": "The coupling along the line is very weak, as it is where symmetry forbids it, so other vibrations, or a band just past the edge, may carry the capture.", "direct_multiphonon_cross_section_at_300_K_cm²": {"HSE06": 9.9e-20, "DD-r²SCAN": 2.6e-20, "HISS": 4.3e-20, "r²SCAN": 1.9e-20}, "its_range_among_the_hybrids_in_decades": 0.6, "in_HSE06": {"coupling_eV_per_u½Å": 0.0003, "coupling_taken_at": "Au_Ge(-1)", "Sommerfeld_factor_at_300_K": 1.0, "coefficient_at_300_K_cm³_per_s": 2.2e-12, "cross_section_cm²": {"150 K": 1.5e-19, "450 K": 7.4e-20}, "its_activation_energy_near_300_K_eV": -0.02}}, "hole_capture": {"reaction": "Au_Ge(-1) + h⁺ → Au_Ge(0)", "centre": "attractive", "energy_released_eV": {"HSE06": 2.67, "DD-r²SCAN": 3.06, "HISS": 3.14, "r²SCAN": 1.91}, "barrier_rests_on_an_extended_curve_in": "HSE06, DD-r²SCAN, HISS and r²SCAN", "Marcus's_barrier_eV": {"HSE06": 0.48, "DD-r²SCAN": 0.69, "HISS": 0.66, "r²SCAN": 0.18}, "emitted_light_eV": {"HSE06": 1.54, "DD-r²SCAN": 1.89, "HISS": 1.89, "r²SCAN": 0.92}, "its_width_at_0_K_eV": {"HSE06": 0.65, "DD-r²SCAN": 0.66, "HISS": 0.69, "r²SCAN": 0.55}, "absorbed_light_that_frees_the_carrier_eV": {"DD-r²SCAN": 4.33, "HISS": 4.49}, "doubts_on_the_cross_section": "The coupling along the line is very weak, as it is where symmetry forbids it, so other vibrations, or a band just past the edge, may carry the capture. An attractive centre often captures much faster through its hydrogen-like states.", "direct_multiphonon_cross_section_at_300_K_cm²": {"HSE06": "under 1e-24", "DD-r²SCAN": "under 1e-24", "HISS": "under 1e-24", "r²SCAN": 1.7e-23}, "in_HSE06": {"coupling_eV_per_u½Å": 0.0, "coupling_taken_at": "Au_Ge(0)", "Sommerfeld_factor_at_300_K": 14.0}}, "agreement_between_methods": {"the_level_lies": {"in the gap's upper half": "HSE06, DD-r²SCAN, HISS and r²SCAN"}, "the_lower_barrier_on_the_curves_is": {"the electron's": "HSE06, DD-r²SCAN, HISS and r²SCAN"}, "the_electron's_capture_is": {"not inverted": "HSE06 and r²SCAN", "inverted": "DD-r²SCAN and HISS"}, "the_hole's_capture_is": {"inverted": "HSE06, DD-r²SCAN, HISS and r²SCAN"}, "range_of_λ_among_the_hybrids_as_percent_of_its_mean": 10}, "atoms_in_HSE06": {"orbital_that_takes_the_carrier": "By Löwdin's projections at x = 0.5 and one k-point, which can make like atoms differ, it has 40% on Au1 (mostly d), 13% on O2 (mostly p), 13% on O3 (mostly p), 13% on O4 (mostly p) and 13% on O1 (mostly p), and 1% on the half of the atoms that is furthest from the defect.", "bonds_and_near_distances_that_change_most_Å_from_0_to_-1": ["O3–Au1 1.971 → 2.082", "O1–Au1 1.971 → 2.082", "O4–Au1 1.971 → 2.082", "O2–Au1 1.971 → 2.082", "Ge2–O2 1.908 → 1.837", "Ge1–O1 1.907 → 1.837"], "columns": "atom | place at x = 0, in Å from the defect's middle | move to x = 1, in Å | moments at x = 0 and 1, in μB | Bader charges likewise", "nearest_atoms": ["Au1 | 0.00 0.00 0.00 | 0.00 0.00 0.00 | 0.46 1.03 | 1.69 1.43", "O1 | -0.88 0.88 -1.53 | -0.04 0.04 -0.10 | 0.03 0.14 | -1.14 -1.23", "O2 | -0.88 0.88 1.53 | -0.04 0.04 0.10 | 0.03 0.14 | -1.14 -1.23", "O3 | 0.88 -0.88 -1.53 | 0.04 -0.04 -0.10 | 0.03 0.14 | -1.14 -1.23", "O4 | 0.88 -0.88 1.53 | 0.04 -0.04 0.10 | 0.03 0.14 | -1.14 -1.23", "O5 | -1.47 -1.47 0.00 | 0.01 0.01 0.00 | 0.16 0.12 | -1.20 -1.22", "O6 | 1.47 1.47 0.00 | -0.01 -0.01 0.00 | 0.16 0.12 | -1.20 -1.22", "Ge1 | -2.22 2.22 -1.44 | 0.02 -0.02 -0.01 | 0.00 0.01 | 2.64 2.64", "Ge2 | -2.22 2.22 1.44 | 0.02 -0.02 0.01 | 0.00 0.01 | 2.64 2.64"]}, "curves_in_HSE06": {"columns": "x | Q in u½Å | the cell's energy in eV above its own minimum, of Au_Ge(0) | of Au_Ge(-1). Brackets mark a point that the curve leaves out, as one charge's electrons are changing their state there or before it, and a dash one that wasn't obtained.", "points": ["-1.55 | -1.96 | 2.623 | –", "-1.17 | -1.48 | 1.420 | –", "-0.79 | -1.00 | 0.618 | (2.480)", "-0.40 | -0.51 | 0.153 | 1.821", "0.00 | 0.00 | 0.000 | 0.893", "0.25 | 0.32 | 0.055 | 0.492", "0.50 | 0.63 | 0.212 | 0.214", "0.75 | 0.95 | 0.464 | 0.052", "1.00 | 1.26 | 0.803 | 0.000", "1.41 | 1.77 | (1.245) | 0.131", "1.87 | 2.36 | – | 0.586", "2.37 | 2.99 | – | 1.384", "2.91 | 3.67 | – | 2.582"]}, "host_crystal": {"primitive_cell_Å": ["0.0000 0.0000 2.8701", "4.4116 0.0000 0.0000", "0.0000 4.4116 0.0000"], "supercell_matrix": [[3, 0, 2], [-3, 2, 0], [-3, 0, 2]], "nearest_image_Å": 12.3, "means_over_directions_in_r²SCAN": {"optical_permittivity": 4.02, "static_permittivity": 13.1, "mean_longitudinal_optical_phonon_meV": 91}, "masses_of_one_band_and_valley_in_HSE06": {"electron": {"density_of_states": 0.27, "harmonic_mean": 0.27}, "hole": {"density_of_states": 1.3, "harmonic_mean": 1.3}}}, "run_times": ["HSE06 relaxation and search for lower electronic states in our DFT code, 3 runs (144 atoms): 19 to 43 s each on one H100.", "HSE06 in our DFT code: both charges' relaxations, the points of both curves, and the searches for lower electronic states (144 atoms): 233 s on one H100.", "HSE06 relaxation of the perfect supercell, and band edges in the primitive cell, in our DFT code (144 atoms): 15 s on one H100.", "HSE06 electron–phonon couplings with the band edges in our DFT code (144 atoms): 129 s on one H100.", "DD-r²SCAN in our DFT code: both charges' relaxations, the points of both curves, and the searches for lower electronic states (144 atoms): 269 s on one H100.", "DD-r²SCAN relaxation of the perfect supercell, and band edges in the primitive cell, in our DFT code (144 atoms): 16 s on one H100.", "HISS in our DFT code: both charges' relaxations, the points of both curves, and the searches for lower electronic states (144 atoms): 289 s on one H100.", "HISS relaxation of the perfect supercell, and band edges in the primitive cell, in our DFT code (144 atoms): 26 s on one H100.", "r²SCAN in our DFT code: both charges' relaxations, the points of both curves, and the searches for lower electronic states (144 atoms): 861 s on 32 vCPUs (AMD EPYC 9755).", "r²SCAN relaxation of the perfect supercell, and band edges in the primitive cell, in our DFT code (144 atoms): 33 s on 32 vCPUs (Intel Xeon)."]}